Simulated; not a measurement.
{"formula": "SrCo2(PO4)2·2H2O", "space_group": "C2/m", "property": "electric field gradients and quadrupole couplings", "method": {"name": "r²SCAN+U (U = 2.3 eV on Co)", "program": "dft", "known_error": "In our tests on 74 crystals, none a known magnet or with a U, 83 quadrupole couplings lay typically 10% from the measured ones, but small ones can be far off, and in four salts with nearly degenerate d orbitals Fe's Mössbauer splittings were mostly 1.6 to 3 times too large."}, "notes": ["The gradients are for atoms at rest. Vzz is the tensor's principal value of largest size. A coupling is the size of eQVzz/h, for the isotope's tabulated quadrupole moment Q (Stone, IAEA, INDC(NDS)-0833, 2021). A site's number counts its element's sites in the structure's order.", "The gradients are those of the magnetic state, whose order, uneven filling of the orbitals or slight distortion can give a site a gradient or an asymmetry that the structure's symmetry forbids. Where it makes a site's atoms differ, the largest is given. An NQR line leaves out the hyperfine field of that order, which would split it.", "Our tests had no ²H. Where water or a CH₃, NH₃ or NH₄ group turns, a measured coupling is an average, and can be far smaller.", "The remaining notes are on the crystal's structure and ground state.", "In our tests on oxides, the gap in r²SCAN with a U missed measured ones by 0.5 eV on average, and was about as often too wide as too narrow.", "r²SCAN+U can choose the wrong magnetic order, or give one to a crystal that really has none."], "caution": "Some of these results are doubtful; see the notes after them.", "values": {"sites": {"Sr": {"Vzz_1e21_V_per_m2": -3.57, "asymmetry": 0.72, "isotope": "87Sr", "quadrupole_coupling_size_MHz": 26.3, "highest_NQR_line_MHz": 4.2}, "Co": {"Vzz_1e21_V_per_m2": 10.4, "asymmetry": 0.83, "Vzz_axis": "at 47° to its shortest bond (to O)", "isotope": "59Co", "quadrupole_coupling_size_MHz": 105, "highest_NQR_line_MHz": 20.9}, "H1": {"Vzz_1e21_V_per_m2": 4.08, "asymmetry": 0.15, "isotope": "2H", "quadrupole_coupling_size_MHz": 0.282, "highest_NQR_line_MHz": 0.222}, "H2": {"Vzz_1e21_V_per_m2": 1.8, "asymmetry": 0.19, "isotope": "2H", "quadrupole_coupling_size_MHz": 0.124, "highest_NQR_line_MHz": 0.099}, "P": {"Vzz_1e21_V_per_m2": 1.43, "asymmetry": 0.72}, "O1": {"Vzz_1e21_V_per_m2": -11.5, "asymmetry": 0.75, "isotope": "17O", "quadrupole_coupling_size_MHz": 7.11, "highest_NQR_line_MHz": 1.96}, "O2": {"Vzz_1e21_V_per_m2": 9.28, "asymmetry": 0.19, "isotope": "17O", "quadrupole_coupling_size_MHz": 5.74, "highest_NQR_line_MHz": 1.71}, "O3": {"Vzz_1e21_V_per_m2": 9.46, "asymmetry": 0.31, "isotope": "17O", "quadrupole_coupling_size_MHz": 5.86, "highest_NQR_line_MHz": 1.73}, "O4": {"Vzz_1e21_V_per_m2": 9.29, "asymmetry": 0.26, "isotope": "17O", "quadrupole_coupling_size_MHz": 5.75, "highest_NQR_line_MHz": 1.7}}}, "structure": {"cell": {"a": 8.932, "b": 6.115, "c": 7.429, "beta": 114.27}, "sites": [["Sr", "2a", 0, 0, 0], ["Co", "4f", 0.25, 0.25, 0.5], ["H", "4i", 0.071, 0, 0.6357], ["H", "4i", 0.25, 0, 0.7897], ["P", "4i", 0.4119, 0, 0.2197], ["O", "4i", 0.1803, 0, 0.6389], ["O", "4i", 0.294, 0, 1.0021], ["O", "4i", 0.2988, 0, 0.3354], ["O", "8j", 0.0196, 0.2915, 0.2708]], "relaxed_in": "r²SCAN+U (U = 2.3 eV on Co)", "starting_structure": "a calculated one from the Open Quantum Materials Database"}, "ground_state": {"method": "r²SCAN+U", "program": "dft", "energy_above_hull_meV_per_atom": 9, "magnetic_order": "antiferromagnetic"}, "notes_on_the_results": {"notes": ["By Löwdin's projections, Co's d orbitals hold 7.22 electrons, and dxy + dx²−y² − (dxz + dyz)/2 − dz² is +0.42, with z along the axis of Vzz. These counts move charge from anions to cations, so they compare only between sites with like neighbours, and to about 0.03 electron. A positive imbalance makes Vzz more positive, but uneven p orbitals, which aren't counted, often outweigh it.", "Where the asymmetry is near 1, Vzz's sign and axis say little.", "The remaining notes are on the crystal's structure and ground state.", "The electrons with a U may settle in several states, and this is the lowest that a search found in this cell."]}, "run_times": {"this_property": ["r²SCAN+U single point with electric field gradients (38 atoms, 120 k-points, spin-polarised): 77 s on 16 vCPUs (Intel Xeon).", "r²SCAN+U single point (38 atoms, 120 k-points, spin-polarised): 2.4 min on 16 vCPUs (Intel Xeon).", "Together these used 59 vCPU-minutes."]}}